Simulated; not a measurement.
{"formula": "Sr2Ca(PO4)2", "space_group": "R-3m", "property": "band gap", "method": {"name": "HSE06, without phonons or spin–orbit coupling, but for the values that name the coupling", "program": "dft"}, "notes": ["Coordinates of k are in the reciprocal axes of the conventional cell."], "structure": {"cell": {"a": 5.348, "c": 19.52}, "sites": [["Sr", "6c", 0, 0, 0.2049], ["Ca", "3a", 0, 0, 0], ["P", "6c", 0, 0, 0.4037], ["O", "6c", 0, 0, 0.3258], ["O", "18h", 0.1576, 0.8424, 0.5696]], "relaxed_in": "r²SCAN", "starting_structure": "a calculated one, made by putting other elements into a structure from the Materials Project or the Crystallography Open Database and relaxing it with the learned potential PET-OMat"}, "values": {"band_gap_eV": 7.41, "gap_type": "indirect", "valence_top_at": "zone-boundary point k = (0, 0, 1.5)", "conduction_bottom_at": "Γ", "least_direct_gap_eV": 7.57, "least_direct_gap_at": "Γ", "band_gap_with_spin_orbit_eV": 7.4}, "ground_state": {"method": "r²SCAN", "program": "dft", "energy_above_hull_meV_per_atom": 14, "band_gap_eV": 6.36, "magnetic_order": "none"}, "notes_on_the_results": {"notes": ["The gap with spin–orbit coupling is HSE06's, less the 0.01 eV that the coupling takes from the gap in r²SCAN on this structure."], "on_the_method": {"known_error": "In our tests on 19 crystals other than halides to which it gave over 6 eV, HSE06 missed the measured gap, mostly an edge of absorption, by 0.65 eV on average, and was usually too narrow."}}, "run_times": {"this_property": ["HSE06 single point with band energies (13 atoms, 36 k-points, bands at 3 k-points): 7 s on 16 vCPUs (AMD EPYC).", "r²SCAN+SOC single point with band energies (13 atoms, 108 k-points, with a search for the band edges over many further k-points): 11 s on 16 vCPUs (AMD EPYC).", "Together these used 4.8 vCPU-minutes.", "Of these, the runs added for a study of the band edges with spin–orbit coupling (methods run: r²SCAN+SOC) used 2.9 vCPU-minutes.", "A calculation may also rest on runs that weren't added for it."]}}